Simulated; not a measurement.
{"formula": "Ti4Ga3", "space_group": "P6_3/m", "property": "orbital make-up of the electronic states", "method": {"name": "r²SCAN, with Löwdin's projections of the states", "program": "our DFT code", "known_error": "In our tests on 61 crystals, our DFT code and VASP agreed within 0.05 eV on a centre and 1 point on a share nine times in ten, but another choice of orbitals often changes a share by 10 to 60% of itself, and typically moves a centre by 0.1 eV, or by 0.3 for an early metal's d and 0.7 for a metal's p."}, "notes": ["Our DFT code projects the states on free atoms' orbitals, made orthogonal by Löwdin's method, and our own script averages over energy, so counts and shares are approximate.", "A shell's centre is the mean energy of the middle 80% of its filled states, over all its element's atoms, and its marks are the means around their 10% and 90% points. Its count includes its share of the bonds, so a formally empty shell has one too.", "Energies are from the Fermi level, and states are counted down to −17 eV. A shell may have gaps between its marks, so its centre is a mean and needn't be a level. Weight in a distant band can pull a mark far out, and the centre too.", "Densities of states are of both spins, and are converged to about 5%, except beside narrow peaks and in dips. Those at the Fermi level are averaged over about 0.1 eV, so beside a steep edge they take in its tail.", "The rest of the states lies in shells that aren't named, such as most elements' outer s, or in no orbital, as between the atoms. Most metals' empty p shells aren't projected on, so their neighbours' counts and shares take in part of that weight."], "structure": {"cell": {"a": 7.62, "c": 4.449}, "sites": [["Ti", "2c", "1/3", "2/3", 0.25], ["Ti", "6h", 0.0117, 0.2317, 0.25], ["Ga", "6h", 0.4585, 0.3818, 0.25]], "relaxed_in": "r²SCAN", "starting_structure": "a calculated one from the Open Quantum Materials Database"}, "values": {"filled_shells": {"Ti 3d": {"electrons_per_atom": 3.0, "centre_eV": -1.44, "lower_mark_eV": -4.1, "upper_mark_eV": -0.3}, "Ga 4s": {"electrons_per_atom": 1.1, "centre_eV": -6.88, "lower_mark_eV": -9.3, "upper_mark_eV": -3.2}, "Ga 4p": {"electrons_per_atom": 2.4, "centre_eV": -3.13, "lower_mark_eV": -7.2, "upper_mark_eV": -0.9}}, "states_at_the_fermi_level_per_eV_per_atom": 0.58, "mean_states_per_eV_per_atom_in_ranges_from_the_fermi_level": {"−1.5 to 0 eV": 0.86, "−0.3 to 0 eV": 0.66, "0 to 0.3 eV": 0.6, "0 to 1.5 eV": 0.91}, "shares_at_the_fermi_level_percent": {"Ti 3d": 85, "Ga 4p": 10, "Ga 4s": 1, "the rest": 4}, "states_at_the_fermi_level_per_eV_per_atom_of_its_element": {"Ti 3d": 0.86, "Ga 4s": 0.009, "Ga 4p": 0.14}}, "ground_state": {"method": "r²SCAN", "program": "our DFT code", "energy_above_hull_meV_per_atom": 130, "magnetic_order": "none"}, "notes_on_the_results": {"notes": ["Within 1.5 eV of the Fermi level the density of states, per eV and atom and averaged over about 0.1 eV, is highest (1.27) at the upper end of that range. Within 1.5 eV of the Fermi level it is lowest (0.55) at −0.05 eV."]}, "run_times": {"this_property": ["Our DFT code, r²SCAN single point with density of states (14 atoms, 288 k-points, 1,500-point k-mesh for the density of states): 14 s on 16 vCPUs (AMD EPYC)."]}}